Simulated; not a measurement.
{"formula": "Pd8As2P", "space_group": "C2/m", "property": "Bader charges", "method": {"name": "r²SCAN, with Bader's analysis of the density", "program": "our DFT code", "known_error": "In our tests on over 100 crystals, our DFT code's and VASP's mean charges of an element differed by 0.01 e in the median, and by about 0.3 e at most, in perchlorates, where our DFT code's match a calculation with all the electrons."}, "notes": ["A Bader charge is not an oxidation state: in a salt it's usually smaller, and in an alloy it also counts how the atoms share the space.", "Our own script averages the atoms' charges, and gives any maximum of the density on a bond between two like atoms of a non-metal or metalloid to those atoms.", "Electrons between the atoms, as in an electride, count as an atom's unless the density has a maximum there."], "structure": {"cell": {"a": 14.672, "b": 4.096, "c": 5.911, "beta": 110.57}, "sites": [["Pd", "4i", 0.0862, 0, 0.4274], ["Pd", "4i", 0.1674, 0, 0.9635], ["Pd", "4i", 0.2976, 0, 0.6909], ["Pd", "4i", 0.4667, 0, 0.1864], ["As", "4i", 0.3246, 0, 0.3132], ["P", "2a", 0, 0, 0]], "relaxed_in": "r²SCAN", "starting_structure": "a calculated one from the Alexandria database"}, "values": {"mean_charges_e": {"Pd": -0.04, "As": 0.15, "P": 0.03}, "mean_basin_volumes_Å3": {"Pd": 15.6, "As": 14.2, "P": 12.9}}, "ground_state": {"method": "r²SCAN", "program": "our DFT code", "energy_above_hull_meV_per_atom": 28, "magnetic_order": "none"}, "run_times": {"this_property": ["Our DFT code, r²SCAN single point with Bader charges (11 atoms, 560 k-points): 20 s on 16 vCPUs (AMD EPYC)."]}}